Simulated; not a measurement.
{"formula": "Hf3N4", "space_group": "Fd-3m", "property": "orbital make-up of the electronic states", "method": {"name": "r²SCAN, with Löwdin's projections of the states", "program": "our DFT code", "known_error": "In our tests on 61 crystals, our DFT code and VASP agreed within 0.05 eV on a centre and 1 point on a share nine times in ten, but another choice of orbitals often changes a share by 10 to 60% of itself, and typically moves a centre by 0.1 eV, or by 0.3 for an early metal's d and 0.7 for a metal's p."}, "notes": ["Our DFT code projects the states on free atoms' orbitals, made orthogonal by Löwdin's method, and our own script averages over energy, so counts and shares are approximate.", "A shell's centre is the mean energy of the middle 80% of its filled states, over all its element's atoms, and its marks are the means around their 10% and 90% points. Its count includes its share of the bonds, so a formally empty shell has one too.", "What a shell has below the lowest energy that is counted, as in the 2s bands of N, O and F, is left out, so its count can be short.", "Energies are from the valence-band top, and states are counted down to −12 eV. A shell may have gaps between its marks, so its centre is a mean and needn't be a level. Weight in a distant band can pull a mark far out, and the centre too.", "The shares of the highest filled and the lowest empty state are means over any states that are degenerate with them. Those within 0.3 eV can differ, since a flatter band nearby can outweigh that state.", "The rest of the states lies in shells that aren't named, such as most elements' outer s, or in no orbital, as between the atoms. Most metals' empty p shells aren't projected on, so their neighbours' counts and shares take in part of that weight.", "These states are calculated without spin–orbit coupling, which would split Hf 5d.", "The remaining notes are on the crystal's structure and ground state.", "The gap in r²SCAN is typically 20 to 30% too narrow, by our tests."], "caution": "The crystal's structure or ground state is in some doubt; see the notes after the results.", "structure": {"origin_choice": 2, "cell": {"a": 9.042}, "sites": [["Hf", "8a", 0.125, 0.125, 0.125], ["Hf", "16d", 0.5, 0.5, 0.5], ["N", "32e", 0.2577, 0.2577, 0.2577]], "relaxed_in": "r²SCAN", "starting_structure": "a calculated one from the Alexandria database"}, "values": {"filled_shells": {"Hf 5d": {"electrons_per_atom": 1.9, "centre_eV": -3.12, "lower_mark_eV": -4.6, "upper_mark_eV": -1.5}, "N 2p": {"electrons_per_atom": 4.2, "centre_eV": -2.46, "lower_mark_eV": -4.3, "upper_mark_eV": -0.6}}, "shares_within_0.3_eV_of_the_valence_band_top_percent": {"N 2p": 93, "Hf 5d": 3, "the rest": 4}, "shares_within_0.3_eV_of_the_conduction_band_bottom_percent": {"Hf 5d": 93, "N 2p": 7, "the rest": 1}, "shares_of_the_highest_filled_state_percent": {"N 2p": 96, "the rest": 4}, "shares_of_the_lowest_empty_state_percent": {"Hf 5d": 97, "N 2p": 2}}, "ground_state": {"method": "r²SCAN", "program": "our DFT code", "energy_above_hull_meV_per_atom": 17, "magnetic_order": "none"}, "notes_on_the_results": {"notes": ["The remaining notes are on the crystal's structure and ground state.", "The crystal lies 17 meV per atom above another structure of this formula, one from OQMD in space group C2/m."]}, "run_times": {"this_property": ["Our DFT code, r²SCAN single point with density of states (14 atoms, 5×5×5 k-mesh, 11×11×11 k-mesh for the density of states): 11 s on 16 vCPUs (AMD EPYC)."]}}